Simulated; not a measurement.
{"formula": "La2Ga2Al5", "space_group": "P4/mmm", "property": "orbital make-up of the electronic states", "method": {"name": "r²SCAN, with Löwdin's projections of the states", "program": "our DFT code", "known_error": "In our tests on 61 crystals, our DFT code and VASP agreed within 0.05 eV on a centre and 1 point on a share nine times in ten, but another choice of orbitals often changes a share by 10 to 60% of itself, and typically moves a centre by 0.1 eV, or by 0.3 for an early metal's d and 0.7 for a metal's p."}, "notes": ["Our DFT code projects the states on free atoms' orbitals, made orthogonal by Löwdin's method, and our own script averages over energy, so counts and shares are approximate.", "A shell's centre is the mean energy of the middle 80% of its filled states, over all its element's atoms, and its marks are the means around their 10% and 90% points. Its count includes its share of the bonds, so a formally empty shell has one too.", "Energies are from the Fermi level, and states are counted down to −12 eV, or −17 for La 5d, Ga 4s, Ga 4p and Al 3p. A shell may have gaps between its marks, so its centre is a mean and needn't be a level. Weight in a distant band can pull a mark far out, and the centre too.", "Densities of states are of both spins, and are converged to about 5%, except beside narrow peaks and in dips. Those at the Fermi level are averaged over about 0.1 eV, so beside a steep edge they take in its tail.", "The rest of the states lies in shells that aren't named, such as most elements' outer s, or in no orbital, as between the atoms. Most metals' empty p shells aren't projected on, so their neighbours' counts and shares take in part of that weight.", "The d shell of La is wide enough to take in part of the neighbours' states, so its weight in the filled states and at the Fermi level can be too high.", "The f shell of La is empty in the free atom, so its count is mixed in from other states, and its weight in the filled states and at the Fermi level depends much on the projection."], "values": {"filled_shells": {"La 5d": {"electrons_per_atom": 2.6, "centre_eV": -2.28, "lower_mark_eV": -5.9, "upper_mark_eV": -0.5}, "La 4f": {"electrons_per_atom": 0.1, "centre_eV": -1.45, "lower_mark_eV": -4.3, "upper_mark_eV": -0.2}, "Ga 4s": {"electrons_per_atom": 1.0, "centre_eV": -7.07, "lower_mark_eV": -9.2, "upper_mark_eV": -3.1}, "Ga 4p": {"electrons_per_atom": 2.2, "centre_eV": -3.23, "lower_mark_eV": -6.9, "upper_mark_eV": -0.9}, "Al 3p": {"electrons_per_atom": 1.9, "centre_eV": -3.1, "lower_mark_eV": -8.6, "upper_mark_eV": -0.8}}, "states_at_the_fermi_level_per_eV_per_atom": 0.27, "mean_states_per_eV_per_atom_in_ranges_from_the_fermi_level": {"−1.5 to 0 eV": 0.45, "−0.3 to 0 eV": 0.29, "0 to 0.3 eV": 0.27, "0 to 1.5 eV": 0.48}, "shares_at_the_fermi_level_percent": {"Al 3p": 32, "La 5d": 31, "Ga 4p": 15, "La 4f": 7, "Ga 4s": 3, "the rest": 13}, "states_at_the_fermi_level_per_eV_per_atom_of_its_element": {"La 5d": 0.36, "La 4f": 0.079, "Ga 4s": 0.032, "Ga 4p": 0.18, "Al 3p": 0.15}}, "structure": {"cell": {"a": 4.294, "c": 10.272}, "sites": [["La", "1a", 0, 0, 0], ["La", "1b", 0, 0, 0.5], ["Ga", "2h", 0.5, 0.5, 0.3809], ["Al", "1c", 0.5, 0.5, 0], ["Al", "4i", 0, 0.5, 0.2293]], "relaxed_in": "r²SCAN", "starting_structure": "a calculated one from the Alexandria database"}, "ground_state": {"method": "r²SCAN", "program": "our DFT code", "energy_above_hull_meV_per_atom": 94, "magnetic_order": "none"}, "notes_on_the_results": {"notes": ["Within 1.5 eV of the Fermi level the density of states, per eV and atom and averaged over about 0.1 eV, is highest (0.80) at the lower end of that range. Within 1.5 eV of the Fermi level it is lowest (0.25) at +0.05 eV."]}, "run_times": {"this_property": ["Our DFT code, r²SCAN single point with density of states (9 atoms, 256 k-points, 1,575-point k-mesh for the density of states): 9 s on 16 vCPUs (AMD EPYC)."]}}